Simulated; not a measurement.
{"formula": "Hf8C3N2", "space_group": "C2/m", "property": "orbital make-up of the electronic states", "method": {"name": "r²SCAN, with Löwdin's projections of the states", "program": "our DFT code", "known_error": "In our tests on 61 crystals, our DFT code and VASP agreed within 0.05 eV on a centre and 1 point on a share nine times in ten, but another choice of orbitals often changes a share by 10 to 60% of itself, and typically moves a centre by 0.1 eV, or by 0.3 for an early metal's d and 0.7 for a metal's p."}, "notes": ["Our DFT code projects the states on free atoms' orbitals, made orthogonal by Löwdin's method, and our own script averages over energy, so counts and shares are approximate.", "A shell's centre is the mean energy of the middle 80% of its filled states, over all its element's atoms, and its marks are the means around their 10% and 90% points. Its count includes its share of the bonds, so a formally empty shell has one too.", "What a shell has below the lowest energy that is counted, as in the 2s bands of N, O and F, is left out, so its count can be short.", "Energies are from the Fermi level, and states are counted down to −12 eV. A shell may have gaps between its marks, so its centre is a mean and needn't be a level. Weight in a distant band can pull a mark far out, and the centre too.", "Densities of states are of both spins, and are converged to about 5%, except beside narrow peaks and in dips. Those at the Fermi level are averaged over about 0.1 eV, so beside a steep edge they take in its tail.", "The rest of the states lies in shells that aren't named, such as most elements' outer s, or in no orbital, as between the atoms. Most metals' empty p shells aren't projected on, so their neighbours' counts and shares take in part of that weight.", "These states are calculated without spin–orbit coupling, which would split Hf 5d."], "values": {"filled_shells": {"Hf 5d": {"electrons_per_atom": 2.8, "centre_eV": -2.89, "lower_mark_eV": -7.0, "upper_mark_eV": -0.5}, "C 2p": {"electrons_per_atom": 3.3, "centre_eV": -3.77, "lower_mark_eV": -5.6, "upper_mark_eV": -2.4}, "N 2p": {"electrons_per_atom": 4.1, "centre_eV": -5.31, "lower_mark_eV": -6.5, "upper_mark_eV": -3.5}}, "states_at_the_fermi_level_per_eV_per_atom": 0.37, "mean_states_per_eV_per_atom_in_ranges_from_the_fermi_level": {"−1.5 to 0 eV": 0.4, "−0.3 to 0 eV": 0.38, "0 to 0.3 eV": 0.37, "0 to 1.5 eV": 0.41}, "shares_at_the_fermi_level_percent": {"Hf 5d": 87, "C 2p": 4, "N 2p": 2, "the rest": 7}, "states_at_the_fermi_level_per_eV_per_atom_of_its_element": {"Hf 5d": 0.52, "C 2p": 0.064, "N 2p": 0.054}}, "structure": {"cell": {"a": 11.225, "b": 6.47, "c": 5.648, "beta": 110.08}, "sites": [["Hf", "4i", 0.1223, 0, 0.7447], ["Hf", "4i", 0.3753, 0, 0.2664], ["Hf", "8j", 0.1241, 0.244, 0.2617], ["C", "2a", 0, 0, 0], ["C", "4h", 0, 0.2505, 0.5], ["N", "4i", 0.2496, 0, 0.4987]], "relaxed_in": "r²SCAN", "starting_structure": "a calculated one from the Alexandria database"}, "ground_state": {"method": "r²SCAN", "program": "our DFT code", "energy_above_hull_meV_per_atom": 19, "magnetic_order": "none"}, "notes_on_the_results": {"notes": ["Within 1.5 eV of the Fermi level the density of states, per eV and atom and averaged over about 0.1 eV, is highest (0.67) at the lower end of that range. Within 1.5 eV of the Fermi level it is lowest (0.30) at −0.50 eV."]}, "run_times": {"this_property": ["Our DFT code, r²SCAN single point with density of states (13 atoms, 7×7×7 k-mesh, 13×13×13 k-mesh for the density of states): 99 s on 16 vCPUs (AMD EPYC)."]}}